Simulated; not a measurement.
{"formula": "RuGe", "space_group": "P2_13", "property": "relaxed structure and ground state", "method": {"name": "r²SCAN+rVV10", "program": "dft", "in_general": "The crystal is relaxed with density functional theory in a plane-wave PAW code, using r²SCAN+rVV10, with spin. That is r²SCAN, a meta-GGA functional, with the nonlocal rVV10 term for dispersion forces. DFT starts from a learned potential's guess (PET-MAD or PET-OMat) where that lies near the starting structure, and from the starting structure too where the guess goes far. A few collinear magnetic orders are tried wherever a moment survives, and the relaxation keeps the starting symmetry unless such an order lowers it. All this is at 0 K, for perfectly ordered crystals, without zero-point energy, spin–orbit coupling or a Hubbard U."}, "values": {"volume_Å3_per_atom": 14.15, "density_g_per_cm3": 10.19, "formation_energy_eV_per_atom": -0.285, "cohesive_energy_eV_per_atom": 5.66, "band_gap_eV": 0.19, "least_direct_gap_eV": 0.3, "magnetic_order": "none"}, "structure": {"cell": {"a": 4.838}, "sites": [["Ru", "4a", 0.3717, 0.3717, 0.3717], ["Ge", "4a", 0.6634, 0.6634, 0.6634]], "relaxed_in": "r²SCAN+rVV10", "starting_structure": "a calculated one from the Materials Project", "before_relaxation": {"space_group": "P2_13", "cell": {"a": 4.857}, "sites": [["Ru", "4a", 0.3725, 0.3725, 0.3725], ["Ge", "4a", 0.664, 0.664, 0.664]]}}, "notes_on_the_results": {"notes": ["Relaxed RuGe: space group P2_13, 8 atoms in the primitive cell, 14.15 Å³ per atom, 10.19 g/cm³", "Neighbours: Ru has 7 Ge (1 at 2.44, 3 at 2.47 and 3 at 2.78 Å) and 6 Ru at 2.96 Å. Ge has 7 Ru (1 at 2.44, 3 at 2.47 and 3 at 2.78 Å). The shortest Ge–Ge distance is 3.01 Å.", "Formation energy: −0.285 eV per atom, from hcp Ru (space group P6_3/mmc) and Ge (space group Fd-3m).", "Magnetism: no moments survive from a start with parallel spins.", "Band gap (r²SCAN+rVV10): 0.19 eV, indirect, from a point near k = (0.21, 0, 0) to a point near k = (0.25, 0.25, 0). The least direct gap is 0.30 eV, at a point near k = (0.33, 0, 0.12). Here k is in the reciprocal axes of the conventional cell."]}, "run_times": {"this_calculation": ["r²SCAN+rVV10 single point, 4 runs (8 atoms): from 4 s (5×5×5 k-mesh, light settings) to 7 s (5×5×5 k-mesh, spin-polarised) on 4 vCPUs (Intel Xeon 6975P-C), summing to 21 s.", "r²SCAN+rVV10 relaxation (8 atoms, 250 k-points, 5 steps): 6 s on 4 vCPUs (AMD EPYC 9R45).", "r²SCAN+rVV10 single point with band energies, 3 runs (8 atoms, 250 k-points): from 5 s (bands at 10 k-points) to 26 s (bands at 71 k-points) on 4 vCPUs (Intel Xeon), summing to 39 s.", "Together these used 4.4 vCPU-minutes."]}}